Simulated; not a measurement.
{"formula": "La3Fe2B2N3", "space_group": "I4/mmm", "property": "magnetic ground state among collinear orders", "method": {"name": "r²SCAN", "program": "dft", "known_error": "On metals of V to Ni other than oxides and halides in our tests, it told rightly whether a magnet has a net moment or is an antiferromagnet in 82 of 96, made strong magnets' net moments 14% too large on average, and gave moments to 13 of 22 that have no magnetic order. Its competing phases and elements may have used any of our builds. Put on one zero, their energies agreed within 0.13 meV per atom in nine of ten, but about one magnetic run in fifty ended in another state."}, "notes": ["The moments are spins alone, and a site's is that within a sphere whose radius is about 0.4 of its atom's shortest bond.", "A label such as La2 counts that element's sites, in the structure's order.", "Moments that are too large can reverse the polarisation's sign, as they do in iron.", "In our tests r²SCAN made most magnetic metals' net moments too large, a few by over half. A weak moment can be several times too large, and even a large one may not be real.", "r²SCAN puts the magnetic metals Cr, Fe and Co too low in energy beside many of their compounds, so this crystal's energy above the hull may be too high."], "caution": "Some of these results are doubtful; see the notes after them.", "values": {"magnetic_order": "ferromagnetic", "kind_of_order_is_decided_in_this_method": false, "net_moment_μB_per_formula_unit": 2.96, "magnetisation_T": 0.24, "site_moments_μB": {"La2": -0.07, "Fe": 2.09, "B": -0.06, "N1": -0.03, "N2": -0.03}, "spin_polarisation_at_fermi_level_percent": -3, "list_of_orders": [{"order": "parallel spins", "energy_meV_per_magnetic_atom": 0}, {"order": "spins opposed in none of the Fe–Fe pairs at 2.60 Å and all at 10.71 Å", "energy_meV_per_magnetic_atom": 2.0}, {"order": "spins opposed in 1/4 of the Fe–Fe pairs at 2.60 Å and none at 10.71 Å", "energy_meV_per_magnetic_atom": 58}, {"order": "spins opposed in 1/4 of the Fe–Fe pairs at 2.60 Å and all at 10.71 Å", "energy_meV_per_magnetic_atom": 59}, {"order": "spins opposed in all of the Fe–Fe pairs at 2.60 Å and all at 10.71 Å", "energy_meV_per_magnetic_atom": 209}]}, "structure": {"cell": {"a": 3.67, "c": 21.417}, "sites": [["La", "2a", 0, 0, 0], ["La", "4e", 0, 0, 0.3735], ["Fe", "4d", 0, 0.5, 0.25], ["B", "4e", 0, 0, 0.1879], ["N", "2b", 0, 0, 0.5], ["N", "4e", 0, 0, 0.1206]], "relaxed_in": "r²SCAN", "starting_structure": "a calculated one, made by putting other elements into a structure from the Materials Project or the Crystallography Open Database and relaxing it with the learned potential PET-OMat"}, "ground_state": {"method": "r²SCAN", "program": "dft", "energy_above_hull_meV_per_atom": 67}, "notes_on_the_results": {"notes": ["By their coarse meshes of k-points, the list's energies can be several meV off.", "The polarisation is averaged over about 0.1 eV, and is negative since it favours the minority spin.", "The magnetic order is undecided, since the lowest states are too close to rank with confidence. One of them has opposed spins and no net moment, and the values are for another.", "This is the lowest state found from 15 collinear starts. The list's distances and energies, per Fe, are from rougher runs with fewer k-points, on the structure relaxed from parallel spins. With the full k-points, and relaxed only where that promised a gain, the best other state lies 0.5 meV per Fe higher. The list leaves out further states, from +76 up."]}}